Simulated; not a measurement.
{"material": "amorphous Ta₀.₆Si₀.₄O₂.₃ on monolayer MoTe₂", "family": "amorphous insulators on monolayer channels", "design": {"channel": "MoTe2", "host": "Ta", "guest": "Si", "share": 0.4, "nitrogen": 0}, "what": "one periodic stack of amorphous Ta₀.₆Si₀.₄O₂.₃ and monolayer MoTe₂, with two interfaces", "formula": "Mo12Ta26H8O103Si17Te24", "method": "A stack is periodic, with one perfect trigonal prismatic sheet of 12 formula units between the two faces of a film of the insulator. The film was melted and quenched alone by the learned potential PET-MAD, with every mass set to 25 u, and four hydrogens on each face, which extra anions balance (two H₂O in an oxide). Restraints kept it within 21 Å, the anions apart, and each hydrogen on an anion near its face. That potential, with D3's dispersion, laid the sheet on the film and set the stack's height. Then r²SCAN+rVV10 relaxed its atoms for up to about eight steps at Γ, and r²SCAN at one other k-point lined up the sheet and the film's middle by the potentials at their atoms. The insulator's edges are medians over 6 cells of the glass alone, which PET-MAD quenched and r²SCAN relaxed. They are from PBE0 with 1/ε∞ of exact exchange, in one snapshot of PET-MAD's zero-point and 300 K vibrations. The sheet is cut from the 2H crystal, as r²SCAN+rVV10 relaxes that. Its edges are the free sheet's in HSE06, each moved as spin–orbit coupling moves r²SCAN's. The code is our DFT code, but for the crystal, the spin–orbit shifts and the glass's ε∞, which are VASP's.", "check_against_measurements": {"summary": "This method failed its check, against 20 barriers for holes by photoemission on MoS₂ and WS₂ of one or more layers. A change of insulator was 1.31 eV off (root mean square), where 0.5 was allowed and predicting no change gives 1.28. The values were 1.0 eV off, and the worst, one each of TiO₂ and ZnO, 2.5 eV. Three changes of channel on silica were 0.95 eV off, against 0.57. Six conduction edges by internal photoemission were from 0.4 eV too low to 1.4 eV too high. These figures are from before hydrogen was tethered to the anions in the melt. The channel's gap, which the barrier for electrons subtracts, is unchecked, as are the density, the permittivity and the bonds.", "properties": {}}, "caveats": ["The barriers rest on the dipoles of the film's faces, which the potential and the assumed amount of hydrogen set, and the standard errors leave that out. The potential feels no long-range field, and nothing keeps a film unpolarised. So a stack's barriers are for the film's middle, between faces whose own can differ by 2 eV. An insulator that is grown on a sheet may meet it quite differently, and its screening of the sheet's gap isn't included.", "A stack has a gap if r²SCAN gives it over 0.3 eV at its one k-point. The others are averaged in, and the mean is unsound if they are the majority.", "By our own rule, a cell is partly crystallised if its cations' strongest Bragg peak is over half a perfect crystal's. Glassy ones have 0.15 to 0.4 of it, and some lie between.", "The hybrid's gaps of these glasses can miss those of real films by about 2 eV either way. Silica's is 9.9 eV against a measured 8.9 (Afanas'ev and Stesmans, 2000).", "The quick quench leaves defects in some films, such as molecules of water, or silicon with under four anions."], "this_stack": {"electron_barrier_ev": 0.739, "hole_barrier_ev": 4.266, "r2scan_gap_at_one_k_point_ev": 1.14}, "mean_of_all_stacks": {"electron_barrier_ev": 0.659, "hole_barrier_ev": 4.347, "percent_with_a_gap": 93.75}, "partly_crystallised": false, "strongest_bragg_peak_of_the_cations": 0.211, "closest_pair_across_without_hydrogen": {"atoms": "Te–O", "angstrom": 3.0}, "hydrogens_on_no_anion": 0, "oxygens_with_two_or_more_hydrogens": 0, "silicons_with_under_four_anions": 0, "quench_ps": 14.4, "structure_from_learned_potential": {"lattice_angstrom": [[12.271, 0.0, 0.0], [-6.135, 10.627, 0.0], [0.0, 0.0, 27.109]], "sites_fractional": [["Mo", 0.1693, 0.6457, 0.0627], ["Te", 0.8388, 0.3149, 0.9962], ["Te", 0.8356, 0.311, 0.1285], ["Mo", 0.3362, 0.9784, 0.0622], ["Te", 0.0017, 0.6459, 0.9973], ["Te", 0.0033, 0.6462, 0.1296], ["Mo", 0.1705, 0.1458, 0.0627], ["Te", 0.8371, 0.8115, 0.9962], ["Te", 0.8361, 0.8115, 0.1283], ["Mo", 0.3365, 0.4786, 0.0618], ["Te", 0.0043, 0.1464, 0.9962], ["Te", 0.0023, 0.1445, 0.1287], ["Mo", 0.5017, 0.8112, 0.0609], ["Te", 0.1693, 0.479, 0.9958], ["Te", 0.1704, 0.4789, 0.1286], ["Mo", 0.5038, 0.3125, 0.0622], ["Te", 0.1696, 0.9787, 0.9964], ["Te", 0.1712, 0.9796, 0.1294], ["Mo", 0.6692, 0.6455, 0.0624], ["Te", 0.3368, 0.3113, 0.996], ["Te", 0.3373, 0.3126, 0.1287], ["Mo", 0.8368, 0.9786, 0.0616], ["Te", 0.5032, 0.6446, 0.9952], ["Te", 0.5016, 0.6456, 0.1277], ["Mo", 0.6711, 0.1458, 0.0606], ["Te", 0.3344, 0.8118, 0.9954], ["Te", 0.3373, 0.8125, 0.1284], ["Mo", 0.836, 0.4795, 0.0634], ["Te", 0.5018, 0.1444, 0.9958], ["Te", 0.5064, 0.1452, 0.1268], ["Mo", 0.004, 0.8128, 0.0631], ["Te", 0.6704, 0.4799, 0.9968], ["Te", 0.6687, 0.4792, 0.1296], ["Mo", 0.0036, 0.3127, 0.0626], ["Te", 0.6702, 0.9781, 0.9949], ["Te", 0.6685, 0.9775, 0.1267], ["O", 0.0773, 0.3462, 0.6115], ["Ta", 0.4816, 0.1676, 0.5351], ["O", 0.401, 0.9141, 0.6687], ["O", 0.2301, 0.5238, 0.5097], ["Ta", 0.5709, 0.78, 0.6026], ["Si", 0.1405, 0.574, 0.5349], ["O", 0.6438, 0.9226, 0.8008], ["O", 0.2608, 0.8915, 0.5915], ["O", 0.3448, 0.5522, 0.2755], ["Ta", 0.5026, 0.4415, 0.605], ["Ta", 0.6853, 0.2456, 0.3288], ["O", 0.2258, 0.0901, 0.6056], ["Si", 0.0625, 0.5861, 0.8324], ["O", 0.8969, 0.5723, 0.6404], ["O", 0.2201, 0.4331, 0.7004], ["Ta", 0.1607, 0.001, 0.412], ["O", 0.4427, 0.2179, 0.8578], ["Ta", 0.4343, 0.266, 0.2773], ["O", 0.1112, 0.3287, 0.2803], ["O", 0.6832, 0.9585, 0.4614], ["Si", 0.1098, 0.8248, 0.7665], ["O", 0.5745, 0.0989, 0.8525], ["O", 0.9911, 0.6221, 0.4339], ["O", 0.5207, 0.2861, 0.4761], ["Ta", 0.3818, 0.7625, 0.3897], ["O", 0.6581, 0.3144, 0.9049], ["O", 0.5568, 0.6129, 0.3288], ["O", 0.589, 0.8499, 0.6673], ["O", 0.4399, 0.8938, 0.7565], ["O", 0.3727, 0.3159, 0.6468], ["Ta", 0.655, 0.7902, 0.4748], ["Si", 0.802, 0.6301, 0.6392], ["O", 0.8645, 0.3315, 0.6367], ["O", 0.2455, 0.2005, 0.2786], ["O", 0.2443, 0.9357, 0.3678], ["O", 0.1573, 0.7019, 0.5107], ["O", 0.6729, 0.3219, 0.8101], ["Ta", 0.8237, 0.3501, 0.7751], ["O", 0.5172, 0.7423, 0.4186], ["Ta", 0.4778, 0.259, 0.4107], ["Si", 0.1241, 0.7279, 0.4562], ["O", 0.7524, 0.7874, 0.7682], ["O", 0.8261, 0.8878, 0.2386], ["O", 0.3768, 0.4703, 0.4483], ["O", 0.661, 0.5039, 0.6374], ["O", 0.0091, 0.2209, 0.4704], ["O", 0.0787, 0.0538, 0.4574], ["O", 0.4045, 0.1604, 0.3362], ["O", 0.7324, 0.1092, 0.373], ["O", 0.0569, 0.5153, 0.6828], ["Si", 0.2589, 0.1704, 0.6557], ["Si", 0.9096, 0.4617, 0.6661], ["Ta", 0.7376, 0.7665, 0.287], ["Ta", 0.2105, 0.4648, 0.3217], ["O", 0.488, 0.1088, 0.7593], ["O", 0.5506, 0.6194, 0.6134], ["O", 0.364, 0.8096, 0.3257], ["O", 0.21, 0.2603, 0.5137], ["O", 0.6984, 0.8806, 0.3254], ["Ta", 0.141, 0.4965, 0.7403], ["O", 0.8819, 0.8036, 0.3294], ["Si", 0.4031, 0.9271, 0.6077], ["Ta", 0.7701, 0.0546, 0.3115], ["O", 0.4216, 0.1769, 0.2246], ["O", 0.9063, 0.1352, 0.6462], ["O", 0.823, 0.7215, 0.6866], ["O", 0.9934, 0.4088, 0.4279], ["O", 0.2356, 0.9554, 0.7863], ["Si", 0.6299, 0.7849, 0.7908], ["Ta", 0.5853, 0.0397, 0.7894], ["O", 0.951, 0.6249, 0.3355], ["Ta", 0.9019, 0.8835, 0.5649], ["O", 0.7855, 0.6404, 0.2687], ["O", 0.2065, 0.3304, 0.3618], ["Si", 0.4839, 0.5662, 0.2739], ["O", 0.9966, 0.4653, 0.525], ["O", 0.2989, 0.9536, 0.2616], ["O", 0.3731, 0.656, 0.6511], ["Si", 0.9263, 0.253, 0.6115], ["O", 0.1281, 0.1587, 0.6757], ["O", 0.0645, 0.8945, 0.5503], ["O", 0.8119, 0.832, 0.4992], ["O", 0.8803, 0.2262, 0.5544], ["O", 0.466, 0.4309, 0.2598], ["O", 0.1749, 0.8268, 0.714], ["Si", 0.0674, 0.1438, 0.4978], ["O", 0.8045, 0.387, 0.3676], ["Si", 0.8673, 0.8285, 0.7297], ["Ta", 0.4959, 0.5665, 0.3984], ["O", 0.588, 0.6814, 0.2423], ["Ta", 0.3763, 0.9765, 0.3227], ["O", 0.5403, 0.0824, 0.4912], ["Ta", 0.2242, 0.4962, 0.6318], ["O", 0.0963, 0.626, 0.8899], ["O", 0.4793, 0.4617, 0.5349], ["O", 0.3087, 0.0663, 0.5254], ["O", 0.2674, 0.6645, 0.7316], ["Ta", 0.6344, 0.0719, 0.4383], ["O", 0.3111, 0.1445, 0.4268], ["O", 0.9084, 0.9726, 0.7136], ["O", 0.6146, 0.3244, 0.2935], ["O", 0.0768, 0.7053, 0.8014], ["O", 0.5026, 0.4097, 0.3834], ["O", 0.8229, 0.4289, 0.7167], ["O", 0.1521, 0.5351, 0.8109], ["O", 0.5879, 0.1964, 0.396], ["Si", 0.5832, 0.2388, 0.8551], ["O", 0.0287, 0.78, 0.2579], ["O", 0.9379, 0.1001, 0.3091], ["O", 0.311, 0.1017, 0.693], ["O", 0.9657, 0.9561, 0.6272], ["O", 0.1005, 0.5222, 0.3373], ["O", 0.7679, 0.2303, 0.4641], ["O", 0.7385, 0.1683, 0.7654], ["O", 0.7375, 0.8781, 0.5855], ["O", 0.916, 0.4731, 0.8262], ["O", 0.1263, 0.8587, 0.4518], ["O", 0.4895, 0.0735, 0.5899], ["O", 0.4778, 0.937, 0.4055], ["Si", 0.2062, 0.9775, 0.569], ["O", 0.6405, 0.6445, 0.4367], ["O", 0.5527, 0.0692, 0.3105], ["O", 0.9834, 0.8325, 0.7602], ["O", 0.4604, 0.8469, 0.5835], ["O", 0.5965, 0.7141, 0.844], ["Si", 0.9773, 0.0606, 0.6658], ["O", 0.7975, 0.227, 0.2895], ["Ta", 0.9687, 0.5107, 0.381], ["Ta", 0.3375, 0.983, 0.7265], ["Ta", 0.4361, 0.7714, 0.7068], ["O", 0.3199, 0.457, 0.5897], ["Si", 0.92, 0.7091, 0.2993], ["Ta", 0.9286, 0.3099, 0.4894], ["O", 0.7056, 0.0141, 0.2443], ["O", 0.2328, 0.7205, 0.422], ["Ta", 0.3209, 0.4339, 0.5144], ["O", 0.1008, 0.0531, 0.3577], ["O", 0.1772, 0.5958, 0.5922], ["O", 0.9825, 0.0621, 0.5421], ["O", 0.5289, 0.3086, 0.5757], ["O", 0.546, 0.7279, 0.5255], ["O", 0.9756, 0.3536, 0.758], ["O", 0.8321, 0.7131, 0.5896], ["O", 0.3429, 0.5854, 0.3713], ["Ta", 0.1194, 0.1906, 0.3178], ["O", 0.5132, 0.7136, 0.7519], ["H", 0.7017, 0.0814, 0.2277], ["H", 0.1171, 0.8291, 0.2654], ["H", 0.334, 0.0259, 0.238], ["H", 0.7867, 0.9339, 0.2255], ["H", 0.6094, 0.6432, 0.8463], ["H", 0.1471, 0.5957, 0.9049], ["H", 0.3815, 0.1542, 0.8362], ["H", 0.7417, 0.3809, 0.8968]]}, "structure_after_r2scan": {"lattice_angstrom": [[12.271, 0.0, 0.0], [-6.135, 10.627, 0.0], [0.0, 0.0, 27.109]], "sites_fractional": [["Mo", 0.0927, 0.5848, 0.066], ["Te", 0.7609, 0.2514, 0.0002], ["Te", 0.7568, 0.2493, 0.1331], ["Mo", 0.2568, 0.9151, 0.0649], ["Te", 0.9238, 0.5829, 0.0002], ["Te", 0.9258, 0.5843, 0.1329], ["Mo", 0.0945, 0.0853, 0.066], ["Te", 0.7592, 0.7513, 0.9997], ["Te", 0.7614, 0.7514, 0.1328], ["Mo", 0.2588, 0.4164, 0.066], ["Te", 0.9264, 0.0852, 0.0004], ["Te", 0.9272, 0.0857, 0.1322], ["Mo", 0.4244, 0.7508, 0.0659], ["Te", 0.0923, 0.4176, 0.9999], ["Te", 0.0936, 0.4189, 0.1326], ["Mo", 0.4251, 0.2521, 0.0657], ["Te", 0.0911, 0.9173, 0.999], ["Te", 0.0931, 0.9177, 0.1324], ["Mo", 0.5934, 0.5872, 0.067], ["Te", 0.2593, 0.2511, 0.999], ["Te", 0.2601, 0.2513, 0.133], ["Mo", 0.7593, 0.917, 0.0663], ["Te", 0.4261, 0.5845, 0.0], ["Te", 0.424, 0.5842, 0.1323], ["Mo", 0.5931, 0.0839, 0.0653], ["Te", 0.2592, 0.7503, 0.9993], ["Te", 0.2583, 0.7512, 0.1324], ["Mo", 0.7582, 0.4167, 0.0668], ["Te", 0.4257, 0.0846, 0.9992], ["Te", 0.423, 0.0817, 0.1299], ["Mo", 0.9258, 0.751, 0.066], ["Te", 0.5926, 0.4216, 0.0013], ["Te", 0.5916, 0.4184, 0.1329], ["Mo", 0.9259, 0.2522, 0.0667], ["Te", 0.5928, 0.9167, 0.9994], ["Te", 0.5911, 0.9166, 0.1319], ["O", 0.0957, 0.3652, 0.6104], ["Ta", 0.4967, 0.1809, 0.5337], ["O", 0.4171, 0.9243, 0.6672], ["O", 0.2411, 0.5296, 0.5122], ["Ta", 0.5876, 0.7946, 0.6012], ["Si", 0.1575, 0.5885, 0.5364], ["O", 0.6565, 0.9283, 0.8015], ["O", 0.2747, 0.9022, 0.5914], ["O", 0.3788, 0.5822, 0.2723], ["Ta", 0.5168, 0.4536, 0.6031], ["Ta", 0.7096, 0.2616, 0.3319], ["O", 0.2424, 0.1042, 0.6024], ["Si", 0.0756, 0.608, 0.8316], ["O", 0.9031, 0.5801, 0.6403], ["O", 0.2289, 0.446, 0.6981], ["Ta", 0.1724, 0.0105, 0.4074], ["O", 0.4398, 0.2166, 0.8448], ["Ta", 0.4666, 0.2928, 0.2771], ["O", 0.1437, 0.3544, 0.2738], ["O", 0.7056, 0.9764, 0.4603], ["Si", 0.1318, 0.8484, 0.7668], ["O", 0.5715, 0.0967, 0.851], ["O", 0.0078, 0.6321, 0.4376], ["O", 0.5241, 0.2928, 0.474], ["Ta", 0.4011, 0.7829, 0.389], ["O", 0.6264, 0.2963, 0.908], ["O", 0.5808, 0.6336, 0.3291], ["O", 0.6064, 0.8637, 0.6661], ["O", 0.4537, 0.9021, 0.7557], ["O", 0.3888, 0.3275, 0.6457], ["Ta", 0.6734, 0.8058, 0.4731], ["Si", 0.8136, 0.6434, 0.6391], ["O", 0.8799, 0.3447, 0.636], ["O", 0.2779, 0.2215, 0.2718], ["O", 0.2538, 0.9461, 0.3612], ["O", 0.1832, 0.7179, 0.5101], ["O", 0.6866, 0.3264, 0.8145], ["Ta", 0.834, 0.3602, 0.7761], ["O", 0.5353, 0.76, 0.4178], ["Ta", 0.4884, 0.2692, 0.4075], ["Si", 0.1431, 0.7417, 0.4562], ["O", 0.7701, 0.801, 0.7678], ["O", 0.8704, 0.9089, 0.2417], ["O", 0.3894, 0.4897, 0.4472], ["O", 0.672, 0.518, 0.6382], ["O", 0.0265, 0.2339, 0.4697], ["O", 0.0907, 0.0639, 0.453], ["O", 0.418, 0.1754, 0.336], ["O", 0.7491, 0.1245, 0.3718], ["O", 0.0584, 0.5332, 0.6871], ["Si", 0.2754, 0.1817, 0.6535], ["Si", 0.9131, 0.4696, 0.6673], ["Ta", 0.7714, 0.7908, 0.2896], ["Ta", 0.2392, 0.4894, 0.3155], ["O", 0.5134, 0.1205, 0.7541], ["O", 0.5697, 0.6346, 0.6091], ["O", 0.3902, 0.836, 0.3257], ["O", 0.2289, 0.2688, 0.5103], ["O", 0.7366, 0.9037, 0.3297], ["Ta", 0.1484, 0.5091, 0.7388], ["O", 0.9215, 0.831, 0.3315], ["Si", 0.4182, 0.9401, 0.6065], ["Ta", 0.7994, 0.0745, 0.3104], ["O", 0.4863, 0.2157, 0.2275], ["O", 0.9262, 0.1523, 0.6452], ["O", 0.8386, 0.7361, 0.6863], ["O", 0.0296, 0.4314, 0.4303], ["O", 0.2591, 0.9807, 0.7842], ["Si", 0.6446, 0.7922, 0.7905], ["Ta", 0.6009, 0.0473, 0.7897], ["O", 0.9799, 0.6464, 0.341], ["Ta", 0.9182, 0.8959, 0.5635], ["O", 0.8076, 0.6547, 0.2773], ["O", 0.243, 0.3578, 0.354], ["Si", 0.517, 0.5935, 0.2724], ["O", 0.0124, 0.4823, 0.5271], ["O", 0.3193, 0.9712, 0.2552], ["O", 0.398, 0.6684, 0.6483], ["Si", 0.9454, 0.2698, 0.6107], ["O", 0.1454, 0.1699, 0.6744], ["O", 0.0798, 0.9042, 0.5491], ["O", 0.8295, 0.8452, 0.4981], ["O", 0.8998, 0.2407, 0.5538], ["O", 0.4984, 0.4575, 0.259], ["O", 0.1945, 0.8396, 0.7151], ["Si", 0.0845, 0.1544, 0.4947], ["O", 0.8387, 0.3995, 0.3695], ["Si", 0.8846, 0.8447, 0.729], ["Ta", 0.5108, 0.5833, 0.3967], ["O", 0.6268, 0.7122, 0.2439], ["Ta", 0.3909, 0.997, 0.3177], ["O", 0.5693, 0.1047, 0.4931], ["Ta", 0.2479, 0.511, 0.6305], ["O", 0.102, 0.6383, 0.8895], ["O", 0.4953, 0.4749, 0.5326], ["O", 0.3248, 0.073, 0.5232], ["O", 0.2825, 0.6745, 0.7254], ["Ta", 0.6561, 0.0897, 0.4383], ["O", 0.3245, 0.1456, 0.4253], ["O", 0.922, 0.9872, 0.712], ["O", 0.6376, 0.3506, 0.3054], ["O", 0.0985, 0.7355, 0.805], ["O", 0.5098, 0.4223, 0.3836], ["O", 0.8198, 0.4263, 0.716], ["O", 0.165, 0.5591, 0.8073], ["O", 0.6077, 0.2144, 0.398], ["Si", 0.578, 0.2361, 0.8536], ["O", 0.0482, 0.7821, 0.2584], ["O", 0.9692, 0.1316, 0.3072], ["O", 0.3289, 0.1124, 0.6895], ["O", 0.9814, 0.9702, 0.6257], ["O", 0.1244, 0.5375, 0.3361], ["O", 0.7943, 0.2497, 0.4621], ["O", 0.7574, 0.1772, 0.7698], ["O", 0.7546, 0.8925, 0.5839], ["O", 0.9303, 0.4989, 0.8198], ["O", 0.1492, 0.8739, 0.4496], ["O", 0.5016, 0.0874, 0.5897], ["O", 0.4954, 0.9528, 0.4103], ["Si", 0.2222, 0.9885, 0.5673], ["O", 0.6555, 0.6591, 0.4353], ["O", 0.567, 0.0906, 0.312], ["O", 0.0056, 0.8556, 0.7577], ["O", 0.4772, 0.8619, 0.5818], ["O", 0.6086, 0.7153, 0.8419], ["Si", 0.994, 0.0748, 0.6645], ["O", 0.8131, 0.2398, 0.2885], ["Ta", 0.9994, 0.529, 0.3827], ["Ta", 0.3581, 0.9972, 0.7244], ["Ta", 0.4533, 0.7836, 0.706], ["O", 0.3389, 0.4641, 0.589], ["Si", 0.9479, 0.7266, 0.303], ["Ta", 0.9522, 0.3286, 0.4895], ["O", 0.7281, 0.0229, 0.2461], ["O", 0.2451, 0.7307, 0.4188], ["Ta", 0.3358, 0.4436, 0.5123], ["O", 0.1327, 0.0849, 0.3536], ["O", 0.1971, 0.6124, 0.5938], ["O", 0.0021, 0.0736, 0.5399], ["O", 0.5454, 0.3233, 0.574], ["O", 0.563, 0.7454, 0.5232], ["O", 0.9872, 0.3644, 0.7587], ["O", 0.8459, 0.7259, 0.5892], ["O", 0.3657, 0.6074, 0.3686], ["Ta", 0.1527, 0.2163, 0.3107], ["O", 0.5296, 0.7241, 0.7504], ["H", 0.7179, 0.0823, 0.2256], ["H", 0.1373, 0.8405, 0.2609], ["H", 0.3668, 0.0266, 0.2275], ["H", 0.8323, 0.9345, 0.2161], ["H", 0.6372, 0.6565, 0.8474], ["H", 0.1188, 0.5847, 0.9102], ["H", 0.3781, 0.1442, 0.8267], ["H", 0.7023, 0.377, 0.9086]]}, "definitions": "The barrier for holes is the channel's valence edge less the insulator's, and that for electrons is the insulator's conduction edge less the channel's. By our own rule, the glass's valence edge passes over one filled level for every 20 anions, which in oxides usually puts it 0.2 to 0.7 eV under the highest, and with nitrogen can put it further. Its conduction edge passes over up to as many empty levels that are spread over fewer than ten atoms.", "run_times": ["r²SCAN and HSE06 on the channel in our DFT code, 2 runs (3 to 12 atoms): 17 to 235 s each on 16 vCPUs (AMD EPYC, Intel Xeon).", "melt, quench and vibrations of the glass with PET-MAD, 6 runs (99 atoms): 1,942 to 2,043 s each on 4 vCPUs (AMD EPYC).", "r²SCAN relaxation of the glass in our DFT code, 6 runs (99 atoms): 217 to 488 s each on 16 vCPUs (AMD EPYC, Intel Xeon).", "levels of the glass in our DFT code, once with HSE06 and twice with dielectric-dependent PBE0, 6 runs (99 atoms): 219 to 528 s each on 16 vCPUs (AMD EPYC, Intel Xeon).", "melt and quench of the film with PET-MAD, 16 runs (154 atoms): 1,973 to 4,379 s each on 4 vCPUs (AMD EPYC).", "relaxation of the sheet on the film with PET-MAD and D3, 16 runs (190 atoms): 399 to 1,083 s each on 4 vCPUs (AMD EPYC).", "r²SCAN+rVV10 relaxation of the stack in our DFT code, 16 runs (190 atoms): 108 to 1,097 s each on 16 vCPUs (AMD EPYC, Intel Xeon)."]}